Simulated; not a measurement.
{"formula": "YMnSi2", "space_group": "Pnma", "property": "magnetic ground state among collinear orders", "method": {"name": "r²SCAN", "program": "dft", "known_error": "On metals of V to Ni other than oxides and halides in our tests, it told rightly whether a magnet has a net moment or is an antiferromagnet in 82 of 96, made strong magnets' net moments 14% too large on average, and gave moments to 13 of 22 that have no magnetic order. Its competing phases and elements may have used any of our builds. Put on one zero, their energies agreed within 0.13 meV per atom in nine of ten, but about one magnetic run in fifty ended in another state."}, "notes": ["The moments are spins alone, and a site's is that within a sphere whose radius is about 0.4 of its atom's shortest bond.", "A label such as Si2 counts that element's sites, in the structure's order.", "Plain r²SCAN's moments in the antiferromagnetic metals that we tested were about right where the measured ones are large, but 1 to 2 μB too high where those are about 2 μB or less. Plain r²SCAN also gives moments, small or large, to many metals that have no magnetic order."], "caution": "Some of these results are doubtful; see the notes after them.", "values": {"magnetic_order": "antiferromagnetic", "kind_of_order_is_decided_in_this_method": true, "net_moment_μB_per_formula_unit": 0.0, "site_moments_μB": {"Y": [0.03, -0.03], "Mn": [3.01, -3.01], "Si2": [0.05, -0.05]}, "list_of_orders": [{"order": "the ground state's order (spins opposed in none of the Mn–Mn pairs at 2.84 Å and all at 4.66 Å)", "energy_meV_per_magnetic_atom": -46}, {"order": "spins opposed in none of the Mn–Mn pairs at 2.84 Å and half at 4.66 Å", "energy_meV_per_magnetic_atom": -18.2}, {"order": "parallel spins", "energy_meV_per_magnetic_atom": 0}, {"order": "spins opposed in half of the Mn–Mn pairs at 2.84 Å and half at 4.66 Å", "energy_meV_per_magnetic_atom": 18.2}, {"order": "spins opposed in all of the Mn–Mn pairs at 2.84 Å and all at 4.66 Å", "energy_meV_per_magnetic_atom": 80}]}, "structure": {"cell": {"a": 7.285, "b": 3.831, "c": 9.97}, "sites": [["Y", "4c", 0.1385, 0.25, 0.1298], ["Mn", "4c", 0.4915, 0.25, 0.8961], ["Si", "4c", 0.1636, 0.25, 0.8142], ["Si", "4c", 0.2199, 0.25, 0.4331]], "relaxed_in": "r²SCAN", "starting_structure": "a calculated one from the Alexandria database"}, "ground_state": {"method": "r²SCAN", "program": "dft", "energy_above_hull_meV_per_atom": 0}, "notes_on_the_results": {"notes": ["By their coarse meshes of k-points, the list's energies can be several meV off.", "Spins are parallel out to 3.83 Å, and opposed in all of the Mn–Mn pairs at 4.66 Å and in all at 6.04 Å. The spins form alternating (100) layers, 3.6 Å apart.", "This is the lowest state found from 11 collinear starts. The list's distances and energies, per Mn, are from rougher runs with fewer k-points, on the structure relaxed from parallel spins. With the two compared states relaxed and with the full k-points, this state lies 49 meV per Mn below parallel spins. The list leaves out further states, from +74 up."]}}